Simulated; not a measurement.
{"formula": "SmOF", "space_group": "R-3m", "property": "electric field gradients and quadrupole couplings", "method": {"name": "r²SCAN", "program": "our DFT code", "known_error": "In our tests on 74 crystals, 83 quadrupole couplings of various elements lay typically 10% from the measured ones, and within 25% four times in five, though small ones can be far off."}, "notes": ["The gradients are for atoms at rest. Vzz is the tensor's principal value of largest size. A coupling is the size of eQVzz/h, for the isotope's tabulated quadrupole moment Q (Stone, IAEA, INDC(NDS)-0833, 2021).", "Any hyperfine field from the 4f moments of Sm is left out.", "The remaining notes are on the crystal's structure and ground state.", "Sm is calculated as trivalent, with its 4f electrons held in the core, so their moment and levels are left out. Its PAW file is pslibrary's, regenerated with an added f projector that was set by agreement with VASP.", "Sm's empty 4f level may really lie below the conduction band, and narrow the gap.", "The gap in r²SCAN is usually too narrow, unless a real 4f level lies inside it."], "structure": {"cell": {"a": 3.898, "c": 19.401}, "sites": [["Sm", "6c", 0, 0, 0.2419], ["O", "6c", 0, 0, 0.1215], ["F", "6c", 0, 0, 0.3697]], "relaxed_in": "r²SCAN", "starting_structure": "a calculated one from the Materials Project"}, "values": {"sites": {"Sm": {"Vzz_1e21_V_per_m2": null}, "O": {"Vzz_1e21_V_per_m2": -0.41, "asymmetry": 0.0, "Vzz_axis": "along c (towards a neighbouring Sm)", "isotope": "17O", "quadrupole_coupling_size_MHz": 0.251, "highest_NQR_line_MHz": 0.075}, "F": {"Vzz_1e21_V_per_m2": 0.86, "asymmetry": 0.0}}}, "ground_state": {"method": "r²SCAN", "program": "our DFT code", "energy_above_hull_meV_per_atom": 0, "magnetic_order_without_4f_moments": "none"}, "notes_on_the_results": {"notes": ["In 10²¹ V/m², Vzz comes out as +2.17 (asymmetry 0.00) at Sm. That isn't given as a value, since the 4f electrons are frozen as a round shell, which leaves out their own gradient.", "By Löwdin's projections, O's p orbital along the axis of Vzz holds 1.68 electrons, and the two across it 1.66 each on average. These counts move charge from anions to cations, so they compare only between sites with like neighbours, and to about 0.03 electron. In our tests an imbalance of under 0.2 electron followed the gradient poorly."]}, "run_times": {"this_property": ["Our DFT code, r²SCAN single point with electric field gradients (6 atoms, 500 k-points): 5 s on 4 vCPUs (AMD EPYC).", "Our DFT code, r²SCAN single point (6 atoms, 500 k-points): 9 s on 4 vCPUs (AMD EPYC).", "Together these used 56 vCPU-seconds."]}}